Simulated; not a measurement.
{"formula": "AgCuGaF6", "space_group": "C2/c", "property": "band gap and magnetic moments under pressure", "method": {"name": "r²SCAN, from cells of slightly less and more volume with the shape and atoms relaxed, at 0 K", "program": "dft", "known_error": "In our tests of r²SCAN on nine mostly stiff crystals without moments, the gap's dE/d ln V was on average 1.0 eV from the measured one and its dE/dP 7 meV per GPa, though a soft crystal's error per GPa can be many times that, and those tests say nothing of a magnet's slopes."}, "notes": ["The remaining notes are on the crystal's structure and ground state.", "r²SCAN can choose the wrong magnetic order, or give one to a crystal that really has none."], "caution": "The crystal's structure or ground state is in some doubt; see the notes after the results.", "values": {"gap_slope_with_pressure_meV_per_GPa": -72.3, "gap_slope_with_log_volume_eV": 3.25, "least_direct_gap_slope_with_log_volume_eV": 3.19, "log_moment_slope_with_log_volume": 0.23, "hydrostatic_bulk_modulus_GPa": 45.0}, "structure": {"cell": {"a": 5.409, "b": 8.794, "c": 10.287, "beta": 91.47}, "sites": [["Ag", "4a", 0, 0, 0], ["Cu", "4e", 0, 0.3309, 0.25], ["Ga", "4e", 0, 0.6686, 0.25], ["F", "8f", 0.1244, 0.4998, 0.8519], ["F", "8f", 0.151, 0.193, 0.8623], ["F", "8f", 0.1947, 0.1785, 0.3428]], "relaxed_in": "r²SCAN", "starting_structure": "a calculated one from the Alexandria database"}, "ground_state": {"method": "r²SCAN", "program": "dft", "energy_above_hull_meV_per_atom": 34, "band_gap_eV": 0.91, "magnetic_order": "antiferromagnetic", "kind_of_order_is_decided_in_this_method": false}, "notes_on_the_results": {"notes": ["With 2% less and more volume (steps of 0.02 in ln V), and the shape and atoms relaxed, in the same magnetic order, the pressure changes by +0.96 and −0.84 GPa, which is a bulk modulus of 45.0 GPa. Each 1% of volume changes a by 0.16%, b by 0.02% and c by 0.81%, and the angles too.", "The r²SCAN gap changes by −62 meV when squeezed and by +68 meV when stretched, so dE/d ln V is 3.25 eV and dE/dP is −72.3 meV per GPa.", "The least direct gap changes by −62 meV when squeezed and by +66 meV when stretched, so its dE/d ln V is 3.19 eV and its dE/dP is −70.9 meV per GPa.", "The integral of the spin density's size, which is 0.12 μB per atom, changes by −0.48% when squeezed and by +0.43% when stretched, so d ln m/d ln V is 0.23.", "The remaining notes are on the crystal's structure and ground state.", "The crystal's relaxation began in space group P-31c with 18 atoms in the primitive cell, and didn't keep that symmetry.", "The magnetic order is undecided, since the lowest states are too close to rank with confidence.", "The gap depends on the order: in r²SCAN and on the same k-points, another state, with a net moment of 1.0 μB per formula unit, has a gap that is 0.08 eV narrower.", "Against the structure on which the magnetic orders were first compared, the lowest one's relaxation strains the crystal by up to 4.0% and shifts atoms by up to 0.14 Å.", "Without a U, the gap in r²SCAN of a compound with moments on an open d shell can be several times too narrow."]}, "run_times": {"this_property": ["r²SCAN relaxation in a fixed cell, 7 runs (36 atoms, 90 k-points, spin-polarised): from 2.2 min (1 step) to 5.5 min (6 steps) on 16 vCPUs (AMD EPYC), summing to 30 min.", "r²SCAN single point, 3 runs (18 atoms, 180 k-points, spin-polarised): 21 to 30 s each on 16 vCPUs (AMD EPYC), summing to 81 s.", "r²SCAN single point with band energies, 3 runs (18 atoms, 180 k-points, spin-polarised): from 29 s to 41 s (both of those: bands at 57 k-points) on 16 vCPUs (AMD EPYC), summing to 1.8 min.", "Together these used 8.8 vCPU-hours."]}}